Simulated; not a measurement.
{"material": "amorphous SiO₂/largely crystalline HfO₂ with an oxide layer of W, at 3.6×10¹⁴ cations/cm²", "family": "thinner and thicker dipole layers between amorphous silica and largely crystalline hafnia", "design": {"dopant": "W", "codopant": null, "share": 50, "cations": 4}, "added_cations_1e14_per_cm2": {"W": 3.63}, "method": "Learned potentials made this structure. NEP89 quenched the two films, and PET-MAD relaxed them, and then, with every mass set to 25 u, melted the middle of the stack at 5000 K, held it at 3200 K for 4.5 ps, cooled it to 1400 K in 9 ps and then to 100 K, and relaxed it. r²SCAN at 500 eV (PAW, Γ point, dipole correction) then relaxed it for up to 12 steps, towards 0.12 eV/Å. Atoms tagged 0 stayed where the potentials put them, and those tagged 2 moved as one body. The undoped stacks' and crystalline oxides' values were calculated beforehand in the DFT code, with the same PAW files. A threshold shift is the vacuum step of a blank, which is the same stack with a layer of HfO₂, less this stack's. The blank's layer has as many cations as this one. What HSE06 adds to the blank is taken from a blank with eight. No cell was tested for whether bonds still join the silica to the hafnia.", "check_against_measurements": "At this dose the method failed its check. With La, Al and Y, mean shifts from the blank were 0.165 V off, where predicting no shift gives 0.166, though the three came out in the measured order. From the stack with no layer, which wasn't the check's zero, they were 0.05 V off. The measured values were interpolated or scaled from other doses, and the other elements and quantities are unchecked at this one. No measured shift was compared for W.", "limits": "There is no silicon channel, gate metal or fixed charge, and the layer was put at the interface by hand. The potentials have no explicit long-range electrostatics. PET-MAD's energies favour large dipoles more than r²SCAN's do, so it probably exaggerates differences between layers. The slab's free faces can set its gap. The melt's height is fixed by an assumed volume for each oxide, which the added thickness mostly repeats.", "note": "This is one small glass. Its step scatters from glass to glass by 0.6 to 1.2 V, depending on the layer, so only the mean of many is a prediction. A state's shares are as the DFT code divides it among the atoms, and another division would give other shares.", "zero_of_the_shifts": "The blank only adds HfO₂ to HfO₂, which should shift nothing, yet its vacuum step lies 0.21 ± 0.05 V from that of the stack with no layer, for an unknown cause. So the zero of these shifts is unsure by about that much, and those from the blank were mostly more negative than the measured ones. This layer's mean shift is negative from the blank and positive from the stack with no layer, so the calculation doesn't show which way it moves a threshold.", "threshold_shift_of_all_cells_V": {"mean": -0.189, "standard_error": 0.075, "cells": 126, "mean_from_the_stack_with_no_layer": 0.023}, "r2SCAN": {"vacuum_step_hafnia_less_silica_eV": -1.565, "slab_gap_eV": 3.018, "highest_filled_state_shares": {"Si": 0.0, "O": 0.95, "Hf": 0.04, "W": 0.0}, "lowest_empty_state_shares": {"Si": 0.0, "O": 0.37, "Hf": 0.07, "W": 0.56}, "threshold_shift_V": -0.599, "largest_force_left_eV_per_angstrom": 0.055, "dopants": {"W": {"effective_coordination_number": 4.69, "oxygen_bond_angstrom": 1.853, "share_of_its_oxygens_on_Si": 0.05, "share_of_its_oxygens_on_Hf": 0.79}}, "Si_O_Si_bridges": 47, "oxygens_on_one_Si": 2, "O_O_bonds": 0}, "structure_from_the_learned_potentials": {"cell_angstrom": [10.5, 10.5, 29.0], "elements": "Si Si O O Si O Si O O O O O Si O O O Si O O O O Si O O Si O O O O O Si O O O O O O Si O O Si O O O Si O O O O O O Si O Si O O O Si O Si Si O Si Si Si Si Si O Si O Si O O O O Hf O Hf O O Hf O O Hf Hf Hf O Hf Hf O Hf O O O O O O O O Hf Hf O O O Hf Hf O Hf O O O O O Hf O O Hf Hf O O O Hf O O O O O Hf O O O Hf Hf O O O O Hf Hf Hf O O O O W O O O O O O O O O O O O W W W", "tags": "1110110010101001010011110011100110001110111001110010000001111010000001102221222211111211211112222121222122122211211222111121112111222122112121211111111111111111", "positions_angstrom": [[9.754, 7.508, 11.744], [10.017, 4.667, 11.442], [9.477, 7.655, 10.16], [8.092, 8.083, 7.922], [0.218, 2.889, 9.218], [8.327, 7.459, 12.508], [3.524, 4.917, 7.947], [3.116, 3.634, 7.003], [1.973, 9.501, 10.726], [4.098, 6.416, 5.455], [4.067, 3.167, 11.504], [0.769, 2.7, 6.026], [1.322, 9.776, 12.216], [2.774, 8.664, 6.425], [2.64, 6.227, 7.588], [7.674, 1.368, 9.849], [5.498, 5.743, 6.088], [0.235, 4.325, 10.006], [1.29, 6.825, 5.5], [4.812, 10.078, 6.019], [4.32, 8.375, 10.3], [4.453, 4.542, 10.738], [0.036, 6.099, 12.002], [3.932, 0.46, 11.006], [6.309, 0.128, 6.214], [5.06, 5.32, 7.594], [5.665, 8.047, 12.568], [4.312, 5.956, 11.528], [3.42, 4.607, 9.502], [6.863, 2.955, 7.657], [2.055, 2.389, 6.982], [5.176, 2.008, 9.421], [2.158, 9.457, 13.541], [10.346, 6.828, 7.841], [1.585, 2.335, 8.541], [8.13, 5.674, 8.935], [0.826, 0.824, 12.46], [7.509, 0.902, 11.408], [6.123, 1.554, 11.881], [6.619, 6.899, 6.031], [10.225, 1.855, 11.919], [10.321, 1.783, 10.304], [6.537, 6.854, 10.508], [3.594, 10.123, 8.454], [2.75, 7.057, 6.194], [8.384, 4.812, 11.312], [6.023, 4.383, 10.28], [7.432, 9.795, 11.651], [6.418, 1.572, 5.454], [9.166, 7.465, 5.6], [8.729, 1.411, 12.322], [3.431, 10.082, 6.848], [10.021, 4.987, 6.089], [7.791, 7.989, 6.314], [2.642, 0.963, 6.484], [6.151, 4.342, 5.48], [6.517, 0.387, 7.799], [5.143, 7.326, 11.217], [0.018, 8.808, 12.255], [3.447, 9.736, 10.056], [4.802, 1.806, 10.999], [9.66, 3.036, 8.009], [7.268, 5.409, 10.277], [9.029, 7.041, 8.761], [10.364, 6.546, 6.23], [6.956, 3.012, 6.024], [6.589, 1.735, 8.684], [8.534, 3.008, 5.627], [9.867, 3.431, 6.435], [10.403, 3.407, 12.401], [7.187, 8.592, 12.699], [7.341, 9.453, 5.761], [5.973, 7.4, 23.54], [8.365, 9.148, 21.532], [3.165, 0.399, 23.487], [5.733, 3.859, 18.325], [5.644, 2.149, 21.728], [9.782, 0.396, 22.018], [5.972, 0.4, 23.54], [3.116, 9.15, 21.53], [0.317, 7.39, 17.44], [2.049, 9.903, 17.639], [1.679, 0.422, 19.679], [3.001, 2.13, 19.415], [0.407, 3.799, 18.237], [7.117, 9.148, 23.117], [1.801, 3.978, 19.639], [8.294, 2.123, 19.34], [4.531, 7.399, 22.013], [1.52, 7.882, 16.025], [3.011, 9.169, 19.316], [3.475, 0.506, 15.548], [6.014, 1.248, 16.368], [5.644, 5.648, 21.728], [3.115, 2.15, 21.531], [0.723, 0.396, 23.543], [3.115, 5.652, 21.531], [4.258, 5.771, 17.786], [8.413, 3.9, 23.492], [8.408, 5.671, 19.266], [1.869, 5.646, 23.118], [5.972, 3.9, 23.541], [0.394, 9.148, 21.73], [6.709, 9.329, 16.83], [7.118, 5.648, 23.118], [1.868, 2.147, 23.118], [7.763, 3.858, 18.255], [7.118, 2.148, 23.118], [0.723, 3.897, 23.546], [3.164, 3.899, 23.486], [6.432, 9.006, 19.396], [4.239, 7.371, 19.868], [8.365, 2.15, 21.533], [5.733, 7.483, 18.252], [9.798, 2.064, 17.9], [3.165, 7.4, 23.489], [9.781, 7.397, 22.018], [4.532, 3.9, 22.014], [4.268, 0.366, 19.833], [4.25, 2.155, 17.866], [9.615, 3.898, 19.884], [2.941, 5.719, 19.39], [0.393, 5.647, 21.731], [6.391, 5.717, 19.152], [0.372, 0.356, 16.235], [9.473, 7.353, 19.949], [0.392, 2.147, 21.733], [5.757, 0.305, 18.222], [4.305, 3.947, 19.85], [1.884, 5.129, 17.308], [0.725, 7.397, 23.543], [1.87, 9.146, 23.117], [9.781, 3.897, 22.019], [7.774, 0.367, 18.444], [8.414, 7.399, 23.492], [8.414, 0.398, 23.49], [7.896, 7.459, 18.059], [8.43, 9.121, 19.396], [4.532, 0.4, 22.015], [1.897, 9.756, 15.505], [5.643, 9.15, 21.727], [9.679, 0.439, 19.872], [8.365, 5.651, 21.533], [5.152, 3.953, 16.31], [0.48, 0.484, 18.135], [10.13, 9.223, 18.107], [9.302, 7.679, 15.922], [4.41, 9.064, 17.871], [2.89, 3.256, 15.563], [1.788, 7.38, 18.983], [7.328, 8.952, 14.281], [4.986, 2.307, 14.041], [9.934, 5.566, 17.82], [6.296, 2.114, 19.245], [3.424, 5.958, 14.9], [1.633, 2.12, 17.89], [6.36, 6.788, 16.1], [7.546, 8.087, 15.905], [4.519, 1.993, 15.636], [3.42, 4.873, 16.193]]}, "structure_after_r2SCAN": {"cell_angstrom": [10.5, 10.5, 29.0], "elements": "Si Si O O Si O Si O O O O O Si O O O Si O O O O Si O O Si O O O O O Si O O O O O O Si O O Si O O O Si O O O O O O Si O Si O O O Si O Si Si O Si Si Si Si Si O Si O Si O O O O Hf O Hf O O Hf O O Hf Hf Hf O Hf Hf O Hf O O O O O O O O Hf Hf O O O Hf Hf O Hf O O O O O Hf O O Hf Hf O O O Hf O O O O O Hf O O O Hf Hf O O O O Hf Hf Hf O O O O W O O O O O O O O O O O O W W W", "tags": "1110110010101001010011110011100110001110111001110010000001111010000001102221222211111211211112222121222122122211211222111121112111222122112121211111111111111111", "positions_angstrom": [[9.839, 7.494, 11.756], [10.026, 4.65, 11.441], [9.524, 7.633, 10.171], [8.092, 8.083, 7.922], [0.216, 2.885, 9.215], [8.408, 7.491, 12.522], [3.524, 4.917, 7.947], [3.116, 3.634, 7.003], [1.99, 9.484, 10.736], [4.098, 6.416, 5.455], [4.089, 3.193, 11.52], [0.769, 2.7, 6.026], [1.392, 9.802, 12.243], [2.774, 8.664, 6.425], [2.64, 6.227, 7.588], [7.664, 1.412, 9.856], [5.498, 5.743, 6.088], [0.247, 4.315, 10.008], [1.29, 6.825, 5.5], [4.812, 10.078, 6.019], [4.379, 8.428, 10.353], [4.464, 4.575, 10.752], [0.068, 6.061, 12.018], [3.869, 0.512, 10.982], [6.309, 0.128, 6.214], [5.06, 5.32, 7.594], [5.758, 8.072, 12.607], [4.342, 5.991, 11.555], [3.433, 4.632, 9.512], [6.863, 2.955, 7.657], [2.055, 2.389, 6.982], [5.178, 2.02, 9.418], [2.343, 9.736, 13.536], [10.346, 6.828, 7.841], [1.585, 2.335, 8.541], [8.13, 5.674, 8.935], [0.765, 0.804, 12.439], [7.483, 0.898, 11.391], [6.073, 1.483, 11.893], [6.619, 6.899, 6.031], [10.182, 1.844, 11.903], [10.289, 1.78, 10.29], [6.571, 6.869, 10.538], [3.594, 10.123, 8.454], [2.75, 7.057, 6.194], [8.398, 4.809, 11.307], [6.026, 4.405, 10.282], [7.469, 9.778, 11.533], [6.418, 1.572, 5.454], [9.166, 7.465, 5.6], [8.684, 1.418, 12.32], [3.431, 10.082, 6.848], [10.021, 4.987, 6.089], [7.791, 7.989, 6.314], [2.642, 0.963, 6.484], [6.151, 4.342, 5.48], [6.517, 0.387, 7.799], [5.19, 7.357, 11.26], [0.183, 8.717, 12.342], [3.453, 9.747, 10.058], [4.784, 1.822, 10.986], [9.66, 3.036, 8.009], [7.28, 5.417, 10.285], [9.029, 7.041, 8.761], [10.364, 6.546, 6.23], [6.956, 3.012, 6.024], [6.589, 1.735, 8.684], [8.534, 3.008, 5.627], [9.867, 3.431, 6.435], [10.391, 3.384, 12.398], [7.277, 8.635, 12.658], [7.341, 9.453, 5.761], [6.445, 8.084, 23.518], [8.837, 9.832, 21.511], [3.637, 1.083, 23.466], [6.204, 4.537, 18.291], [6.116, 2.833, 21.707], [10.254, 1.08, 21.996], [6.444, 1.084, 23.519], [3.587, 9.834, 21.509], [0.746, 8.065, 17.454], [2.611, 10.67, 17.576], [2.152, 1.073, 19.65], [3.493, 2.812, 19.38], [0.889, 4.48, 18.22], [7.588, 9.832, 23.096], [2.268, 4.663, 19.636], [8.767, 2.802, 19.318], [5.003, 8.083, 21.992], [2.005, 8.565, 16.116], [3.493, 9.849, 19.263], [3.919, 1.21, 15.294], [6.424, 1.874, 16.335], [6.116, 6.332, 21.706], [3.587, 2.834, 21.509], [1.195, 1.08, 23.522], [3.587, 6.336, 21.51], [4.738, 6.396, 17.793], [8.885, 4.584, 23.47], [8.886, 6.346, 19.26], [2.34, 6.33, 23.097], [6.444, 4.584, 23.52], [0.865, 9.832, 21.709], [7.31, 10.031, 16.717], [7.59, 6.332, 23.097], [2.34, 2.831, 23.096], [8.231, 4.539, 18.229], [7.589, 2.832, 23.097], [1.195, 4.581, 23.524], [3.635, 4.583, 23.465], [6.928, 9.695, 19.355], [4.718, 8.046, 19.85], [8.836, 2.834, 21.512], [6.21, 8.119, 18.276], [10.283, 2.736, 17.874], [3.636, 8.084, 23.468], [10.252, 8.081, 21.997], [5.004, 4.584, 21.992], [4.752, 1.051, 19.79], [4.707, 2.882, 17.808], [10.085, 4.573, 19.863], [3.406, 6.392, 19.38], [0.864, 6.331, 21.71], [6.876, 6.377, 19.18], [0.861, 1.001, 16.193], [9.981, 8.035, 19.918], [0.864, 2.831, 21.712], [6.252, 0.959, 18.192], [4.784, 4.613, 19.836], [2.379, 5.767, 17.275], [1.196, 8.081, 23.521], [2.341, 9.83, 23.096], [10.252, 4.581, 21.998], [8.257, 1.05, 18.411], [8.886, 8.083, 23.471], [8.886, 1.082, 23.469], [8.386, 8.125, 18.062], [8.924, 9.812, 19.376], [5.004, 1.084, 21.994], [2.369, 10.386, 15.44], [6.115, 9.834, 21.706], [10.151, 1.132, 19.854], [8.836, 6.335, 21.512], [5.646, 4.64, 16.273], [0.976, 1.174, 18.081], [10.631, 9.916, 18.102], [9.75, 8.346, 15.89], [4.924, 9.718, 17.831], [3.392, 3.947, 15.457], [2.276, 8.066, 18.956], [7.534, 9.205, 14.167], [5.617, 3.064, 14.027], [10.41, 6.227, 17.815], [6.77, 2.786, 19.204], [3.919, 6.681, 14.921], [2.116, 2.809, 17.874], [6.773, 7.397, 16.255], [7.977, 8.658, 15.877], [4.992, 2.673, 15.549], [3.91, 5.538, 16.167]]}, "run_times": ["melt and quench of 2 cells with the learned potential PET-MAD, 64 runs (160 atoms): 2,167 to 4,503 s each on 4 vCPUs (AMD EPYC, Intel Xeon).", "r²SCAN relaxation, 128 runs (160 atoms): 120 to 863 s each on 16 vCPUs (AMD EPYC, Intel Xeon).", "HSE06 single point, 4 runs (160 atoms): 440 to 1,287 s each on 16 vCPUs (AMD EPYC, Intel Xeon)."]}